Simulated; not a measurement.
{"formula": "Tl4HgU3O12", "space_group": "Im-3m", "property": "refractive index and optical absorption", "method": {"name": "r²SCAN by independent particles, moved to HSE06's gap, without excitons, local fields, phonons or spin–orbit coupling", "program": "dft", "known_error": "In our tests on 54 crystals with direct gaps over 1.2 eV, it missed the refractive index measured below the gap by 3% on average, while Abbe numbers were about a quarter too high, and absorption near the edge was often only half the measured."}, "notes": ["The onsets share the error of HSE06's gap. In our three tests on gaps that end in an empty f level, HSE06 without spin–orbit coupling lay 0 to 1.1 eV above the measured optical gap.", "The remaining notes are on the crystal's structure and ground state.", "Where empty 5f levels set the gap, that in r²SCAN can be far narrower than a hybrid functional's, and we haven't tested it against measurement.", "With spin–orbit coupling a gap in r²SCAN is usually too narrow, so it needn't be nearer the real one than the gap without."], "structure": {"cell": {"a": 8.677}, "sites": [["Tl", "8c", 0.25, 0.25, 0.25], ["Hg", "2a", 0, 0, 0], ["U", "6b", 0, 0.5, 0.5], ["O", "12d", 0.25, 0, 0.5], ["O", "12e", 0.2758, 0, 0]], "relaxed_in": "r²SCAN", "starting_structure": "a calculated one from the Alexandria database"}, "values": {"refractive_index_at_long_wavelengths": 2.34, "electronic_permittivity": 5.46, "refractive_index_at_589_nm": 2.44, "abbe_number": 16, "onset_of_direct_absorption_at_1_per_μm_eV": 3.39, "onset_above_band_gap_eV": 0.62, "onset_of_direct_absorption_at_10_per_μm_eV": 3.87, "direct_absorption_at_589_nm_per_μm": 0, "efficiency_of_an_ideal_solar_cell_0.5_μm_thick_by_direct_absorption_percent": 1.5}, "ground_state": {"method": "r²SCAN", "program": "dft", "energy_above_hull_meV_per_atom": 14, "magnetic_order": "none"}, "notes_on_the_results": {"notes": ["Every transition is moved up by 1.29 eV, which makes the least direct gap 3.30 eV, as in HSE06. The band gap in HSE06 is 2.77 eV, and without phonons nothing is absorbed between the two. The calculated cell is nearly 4 copies of a smaller one, whose bands it folds together, so the least direct gap here may be an indirect gap of that smaller cell.", "The transition across r²SCAN's least direct gap, at H in this cell's folded zone, is forbidden or nearly so: its Kane energy 2|p|²/m is under 0.01 eV. The first transition at that point whose mean Kane energy is 1 eV or more lies 0.88 eV higher.", "Up to 10 eV, the mean ε₂, smoothed by 0.1 eV, has peaks of 5.9 at 4.3 eV, 8.3 at 7.1 eV and 7.9 at 8.2 eV.", "Sunlight (AM1.5G) offers 3.3 mA/cm² above the band gap of 2.77 eV, of which a film 500 nm thick on a mirror, with no reflection at its front, absorbs 0.7 by direct transitions. With only the radiative loss of a perfect absorber with that gap, a film's efficiency would be 1.5%.", "With an empty 5f shell, the real absorption can begin far under HSE06's gap. UO₃'s begins about 1 eV under it (Wei et al., Chem. Sci. 16, 6744, 2025), and uranyl salts absorb from 2.5 eV (Skrodzki et al., Sci. Rep. 8, 11629, 2018), though our HSE06 gives UO₂F₂ a gap of 5.0 eV. If p, d or f levels of Tl, Hg and uranium form a band edge, spin–orbit coupling mixes them, which can brighten a weak or forbidden transition, though not one that parity forbids. r²SCAN misplaces the f levels of uranium, so the transitions from or to them are unreliable.", "Spin–orbit coupling, which is left out, narrows the band gap by 0.11 eV, and may move the onsets by as much. The Abbe number would be lower, with the edge so near to blue light."]}, "run_times": {"this_property": ["HSE06 single point with band energies (20 atoms, 3×3×3 k-mesh, bands at 5 k-points): 1.9 min on 16 vCPUs (Intel Xeon).", "r²SCAN single point with independent-particle optics (20 atoms, 4×4×4 k-mesh, 196 bands, k·p interpolation between the k-points): 94 s on 4 vCPUs (Intel Xeon).", "r²SCAN single point with independent-particle optics (20 atoms, 4×4×4 k-mesh, 1 k-point for the optics, 66 empty bands): 24 s on 4 vCPUs (Intel Xeon).", "Together these used 38 vCPU-minutes."]}}